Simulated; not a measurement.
{"formula": "BeN6O14", "space_group": "Fdd2", "property": "spin–orbit splittings at the band edges", "method": {"name": "r²SCAN with spin–orbit coupling", "program": "dft", "known_error": "In our tests on 11 semiconductors with no atom heavier than tellurium, r²SCAN's split-off energies were typically 5% under the measured ones (in Carrier and Wei, arXiv:cond-mat/0403409), while its gaps are usually too narrow, and its spin splittings have had only one test against measurement (Sakano et al., arXiv:1205.3005)."}, "notes": ["The bands, and so the gap, were made self-consistent with spin–orbit coupling, with no atom moved.", "Coordinates of k are in the reciprocal axes of the conventional cell."], "caution": "The crystal's structure or ground state is in some doubt; see the notes after the results.", "values": {"r²SCAN_gap_without_the_coupling_eV": 1.74, "r²SCAN_gap_with_the_coupling_eV": 1.74, "valence_top_at": "near k = (0.21, 0.13, 0.38)", "conduction_bottom_at": "Γ", "valence_spin_splitting_meV": 0, "conduction_spin_splitting_meV": 0, "conduction_spin_splitting_coefficient_α_eV_Å": "under 0.05"}, "structure": {"cell": {"a": 13.255, "b": 23.803, "c": 6.054}, "sites": [["Be", "8a", 0, 0, -0.0058], ["N", "16b", 0.0111, 0.1787, 0.6482], ["N", "16b", 0.1006, 0.4414, 0.2096], ["N", "16b", 0.0979, 0.0569, 0.274], ["O", "16b", 0.0138, 0.0724, 0.334], ["O", "16b", 0.0315, 0.4429, 0.3557], ["O", "16b", 0.0424, 0.1761, 0.483], ["O", "16b", 0.0729, 0.3247, 0.5986], ["O", "16b", 0.1031, 0.0182, 0.1189], ["O", "16b", 0.1119, 0.2351, 0.8873], ["O", "16b", 0.1227, 0.1443, 0.8923]], "relaxed_in": "r²SCAN+rVV10", "starting_structure": "a calculated one from the Open Quantum Materials Database"}, "ground_state": {"method": "r²SCAN+rVV10", "program": "dft", "energy_above_hull_meV_per_atom": 31, "magnetic_order": "none"}, "notes_on_the_results": {"notes": ["Without the coupling, neither edge is a threefold level that lies clear of the other bands, so no split-off energy is given.", "Spins at the valence edge: the band's two branches lie within 1 meV of each other. The edge is a valley away from the k-points at which time reversal makes them meet, so it has no linear coefficient.", "Spins at the conduction edge: the band's two branches lie within 1 meV of each other. Near Γ they have no splitting that is linear in k, or one with a coefficient under 0.05 eV Å.", "The remaining notes are on the crystal's structure and ground state.", "In our tests on crystals of molecules, so narrow a gap in r²SCAN+rVV10 was typically 25 to 40% narrower than HSE06's, which may itself be too narrow."]}, "run_times": {"this_property": ["r²SCAN single point, 2 runs (42 atoms): 31 s (20 k-points) and 41 s (96 k-points) on 4 vCPUs.", "r²SCAN single point with band energies, 2 runs (42 atoms, 20 k-points): 16 s (bands at 46 k-points) and 21 s (bands at 11 k-points) on 16 vCPUs (Intel Xeon).", "r²SCAN+SOC single point with band energies (42 atoms, 20 k-points, with a search for the band edges over many further k-points): 1.7 min on 16 vCPUs (AMD EPYC).", "Together these used 41 vCPU-minutes."]}}